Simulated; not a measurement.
{"formula": "SrCaMn2O6", "space_group": "I-42m", "property": "relaxed structure and formation energy", "method": {"name": "r²SCAN+U (U = 1.7 eV on Mn)", "program": "dft", "known_error": "On oxides and halides with a U in our tests, it missed measured formation enthalpies by 0.03 eV per atom and volumes by 1% on average. Its competing phases and elements may have used any of our builds. Put on one zero, their energies agreed within 0.13 meV per atom in nine of ten, but about one magnetic run in fifty ended in another state."}, "notes": ["A learned potential took the relaxation's first steps, and DFT finished it. No distortion of lower symmetry was looked for, except any that an order of spins or orbitals brings, so the crystal may be unstable against one.", "The hull is built from a list of measured and predicted phases of these elements, in the same method. Most of those were relaxed by a learned potential and then loosely by DFT, which in a few left the potential's cell as it was.", "The energies of the metals with a U, and of O₂, F₂ and Cl₂, each have a shift that is fitted to measured formation enthalpies.", "A label such as O1 counts that element's sites, in the structure's order.", "The formation energy is relative to fcc Sr (ferromagnetic in r²SCAN, unlike the real metal; the moments lower that metal by about 8 meV per Sr atom), fcc Ca, Mn's fitted energy and O₂'s fitted energy.", "The relaxed crystal is itself among the listed phases, one from the Materials Project.", "In our tests on oxides, the gap in r²SCAN with a U missed measured ones by 0.5 eV on average, and was about as often too wide as too narrow.", "r²SCAN+U can choose the wrong magnetic order, or give one to a crystal that really has none."], "caution": "Some of these results are doubtful; see the notes after them.", "values": {"formation_energy_eV_per_atom": -2.509, "energy_above_hull_meV_per_atom": 44, "band_gap_eV": 1.08, "gap_is_direct": true, "least_direct_gap_eV": 1.08, "density_g_per_cm3": 5.2, "volume_Å3_per_atom": 10.65, "magnetic_order": "antiferromagnetic", "kind_of_order_is_decided_in_this_method": true, "net_moment_μB_per_formula_unit": 0.0, "dimensions_of_bonding": 3, "is_polar": false, "nearest_neighbours_Å": {"Mn–O": 1.89, "Ca–O": 2.42, "Sr–O": 2.52}, "neighbours": {"Sr": "12 O (4 at 2.52, 4 at 2.64 and 4 at 2.84 Å) [SrO₁₂ cuboctahedron]", "Ca": "12 O (4 at 2.42, 4 at 2.64 and 4 at 2.93 Å) [CaO₁₂ cuboctahedron]", "Mn": "6 O (4 at 1.89 and 2 at 1.90 Å) [MnO₆ octahedron]", "O1": "2 Mn at 1.90 Å (180° apart), 2 Sr at 2.64 Å and 2 Ca at 2.64 Å", "O2": "2 Mn at 1.89 Å (162° apart), 2 Ca at 2.42 and 2.93 Å and 2 Sr at 2.52 and 2.84 Å"}, "shortest_distances_of_other_pairs_Å": {"Sr–Mn": 3.26, "Ca–Mn": 3.26, "Sr–Ca": 3.74, "Mn–Mn": 3.74}, "lowest_mixture_of_other_formulas": [{"formula": "SrMnO3", "space_group": "C222_1", "share_of_atoms": 0.5, "formation_energy_eV_per_atom": -2.551, "structure_is_from": "the Materials Project"}, {"formula": "Ca2Mn3O8", "space_group": "C2/m", "share_of_atoms": 0.325, "formation_energy_eV_per_atom": -2.432, "structure_is_from": "the Materials Project"}, {"formula": "Ca2MnO4", "space_group": "I4_1/acd", "share_of_atoms": 0.175, "formation_energy_eV_per_atom": -2.784, "structure_is_from": "the Materials Project"}], "energy_above_that_mixture_meV_per_atom": 44}, "structure": {"cell": {"a": 5.289, "c": 7.616}, "sites": [["Sr", "2a", 0, 0, 0], ["Ca", "2b", 0, 0, 0.5], ["Mn", "4d", 0, 0.5, 0.25], ["O", "4c", 0, 0.5, 0], ["O", "8i", 0.2106, 0.2106, 0.2585]], "relaxed_in": "r²SCAN+U (U = 1.7 eV on Mn)", "before_relaxation": {"source": "a calculated one from the Materials Project", "space_group": "I-42m", "cell": {"a": 5.381, "c": 7.761}, "sites": [["Sr", "2a", 0, 0, 0], ["Ca", "2b", 0, 0, 0.5], ["Mn", "4d", 0, 0.5, 0.25], ["O", "4c", 0, 0.5, 0], ["O", "8i", 0.2021, 0.2021, 0.2609]]}}, "notes_on_the_results": {"notes": ["Through its 12 O, Sr shares faces with 6 Ca and 8 Mn, and corners with 12 Sr. Through its 12 O, Ca shares faces with 6 Sr and 8 Mn, and corners with 12 Ca. Through its 6 O, Mn shares faces with 4 Sr and 4 Ca, and corners with 6 Mn (Mn–O–Mn 162 to 180°).", "Another structure of this formula, one from the Materials Project in space group Pmc2_1, lies 3 meV per atom below the crystal, which counts as a tie, and has nearly the same volume.", "In rougher runs, whose k-points may differ, another magnetic order lies only 1.9 meV per Mn above the one that is given, and has a gap in r²SCAN+U that is about 0.3 eV narrower.", "Occupations of the d shells' natural orbitals, out of 1 for each spin, with U = 1.7 eV on Mn: Mn, majority 0.99 × 3, 0.46, 0.45 and minority 0.32, 0.31, 0.16 × 3.", "The band gap is direct, at Γ. The conduction bands are as low at a point near k = (0, 0, 0.17), to within 0.01 eV. Here k is in the reciprocal axes of the conventional cell."]}, "run_times": {"relaxation_and_ground_state": ["The learned potential PET-OMat, first guess at the structure, which DFT may not use (10 atoms): 10 s on 4 vCPUs (AMD EPYC).", "r²SCAN+U single point, 21 runs: from 8 s (10 atoms, 75 k-points, spin-polarised) to 34 s (20 atoms, 108 k-points, spin-polarised, light settings) on 4 vCPUs (AMD EPYC), summing to 6.9 min.", "r²SCAN+U single point, 3 runs (20 atoms, 108 k-points, spin-polarised, light settings): 13 to 18 s each on 16 vCPUs (AMD EPYC), summing to 47 s.", "r²SCAN+U search for the lowest filling of the orbitals (10 atoms, 3×3×3 k-mesh, spin-polarised, light settings): 15 s on 4 vCPUs (AMD EPYC).", "r²SCAN+U relaxation (10 atoms, 7×7×7 k-mesh, spin-polarised, 6 steps): 14 s on 16 vCPUs (AMD EPYC).", "r²SCAN+U relaxation (10 atoms, 72 k-points, spin-polarised, 6 steps): 17 s on 4 vCPUs (AMD EPYC).", "r²SCAN+U single point with band energies (10 atoms, 7×7×7 k-mesh, bands at 79 k-points, spin-polarised): 15 s on 16 vCPUs (AMD EPYC).", "r²SCAN+U single point with band energies (10 atoms, 7×7×7 k-mesh, bands at 24 k-points, spin-polarised): 21 s on 4 vCPUs (AMD EPYC).", "Together these used 52 vCPU-minutes."]}}